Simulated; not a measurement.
{"what": "the Al 2p XPS line, atom by atom", "series": ["the Al 2p line in this stack, by the atom's bonds and depth, with typical atoms of the commonest and the most unlike bondings", "the Al 2p line of Al in each bonding at an interface, from that of the Ti3AlC electrode there, by the stack"], "stack": "amorphous HfO₂ between Ti₃AlC(001) electrodes", "model": "The clean cell has 285 atoms and an area of 139 Å², with sides of 11.8 and 11.8 Å. It repeats the electrode and the oxide with no vacuum, so it's a shorted capacitor with two interfaces, whose outer planes of metal are 18.5 Å apart. The electrode is 5 atomic planes of cubic antiperovskite Ti₃AlC(001), ending in its planes of Ti and Al, as a stand-in for TiAlC. It has r²SCAN's lattice. The oxide has its exact formula, with no further oxygen for the electrode. So thin a glass lies partly in layers along the electrodes. The learned potential PET-MAD melted the oxide and cooled it over 19 ps to its bulk's density, with springs that kept the electrode whole and the layers from mixing. r²SCAN took the lowest of 3 such stacks, tried 14 local disturbances on it (none of the last round lowered it by over 0.06 eV), and relaxed its atoms and period. It is one model, and a real interface has many structures. A barrier comes from a straight line through the oxide's inner potentials, extended towards the metal, though in a glass they can bend. ", "method": "XPS binding energies by ΔSCF in VASP 6.6.1, with plane waves to 420 eV and PAW potentials, in the meta-GGA r²SCAN, the meta-GGA LAK and the GGA PBEsol, each self-consistent. A binding energy is the total energy with one core electron taken from one atom, less the ground state's, with the atoms held. The valence electrons relax about the hole. The hole is spherical and has no spin, and the other core electrons are frozen, so there are no multiplets, spin–orbit splittings, satellites or widths. The structures were relaxed beforehand in our DFT code's r²SCAN. The runs have the one k-point (¼, ¼, 0), 0.2 eV of Gaussian smearing and no spin. The electron goes to the Fermi level, so the cell stays neutral. The hole's periodic images are removed by this study's own model of a Gaussian charge between grounded plates, with the oxide's calculated optical permittivity. The metal's electrons screen the hole, partly on its own atom, whose gain is counted in the bands within about 1 eV of the Fermi level. Holes are made only in the metal and within about 5.5 Å of it, since in so small a cell a further one and its images can pull the oxide's conduction band down to the Fermi level. The PAW files are Al_GW, C, Hf_sv_GW, O and Ti_sv. Where mixing didn't settle, a run went on by direct minimisation, and any error from FEXCP is that first try's.", "known_errors": "Against measurements, this study's HSE06 values (r²SCAN's at metals) were off on average by 0.32 eV (28.4%) in 55 shifts of atoms at interfaces or defects (with the right sign in 50 of the 51 of 0.3 eV or more), 0.33 eV (12.1%) in 16 shifts between layers (with the right sign in 16 of the 16 of 0.3 eV or more) and 0.42 eV (42% of a typical shift of 1 eV) in 38 lines counted from another element's or from a metal's Fermi level. Our marks are 25% with nine right signs in ten for each of the first two groups, and 0.5 eV for the third. By those, the first misses. Without GeO₂'s values, whose miss led us to change Ge's PAW file, the first group was 0.29 eV (26.6%) off, and the first misses. 49 more measured values have no calculated one. A measured peak's assignment to a bonding is itself often inferred, and some were measured on another shell, as Ga's and Ge's 3d. As a test of the frozen core, HSE06's shifts between gas molecules were set against all-electron ΔSCF in PySCF: Al 2p was, on average over 2 shifts, 0.15 eV (12%) off. The oxide's binding energies include this model's interface dipole, and are probably too high: against 18 measurements, such stacks' barriers for electrons in our DFT code's HSE06 were 0.8 eV off on average (25%) with oxidised interfaces and 1.3 eV (42%) with stoichiometric ones, mostly too low. In r²SCAN, in two stacks on Ru, a 4 × 4 mesh of k-points lowered the metal's line by 0.12 to 0.13 eV, which can be most of a metal atom's shift, and six of the oxide's by up to 0.06 eV (6% of a shift of 1 eV). In four stacks, twice the area moved eight of the oxide's lines by −0.07 to +0.12 eV. It raised most those whose hole draws part of an electron into the oxide, as happens where the barrier is low. ", "notes": ["With spin, our DFT code's r²SCAN gives some of the clean stack's atoms moments of up to 0.6 μB, which these runs lack."], "conventions": "A shift is positive where the binding energy is higher, and counts from a layer's mean line in the clean stack: Al 2p from that of the electrode. A mean line is that of the layer's regular inner atoms, with their mean initial state and the mean screening of up to three of them. In the oxide they are those 3 to 5.5 Å from the metal, which screens them more than it would a thick film, and so unevenly that this zero is uncertain by a few tenths of an eV. A shift's initial-state part is that of the core's Kohn–Sham level in the ground state, and its final-state part is the rest, which comes from how the hole is screened. Each binding energy is calculated as a difference from the same line in a gas, and put on an absolute scale by the measured Al 2p at 79.33 eV in Al(C₅H₇O₂)₃ (as given in Schaaf, Lawrence Berkeley Laboratory preprint LBL-4176, 1975, on an old scale that is probably about 0.2 eV low). A shift uses no measured value. Bader charges are our DFT code's, in r²SCAN, without the hole. Atoms keep their numbers in the clean stack. A depth counts from the plane that divides two layers, which an interface's own atoms can lie on either side of.", "mean_lines": [{"line": "Al 2p", "layer": "electrode", "inner_atoms": 8, "of_which_a_hole_counts_in_the_mean": 1, "shift_eV": "the zero", "Al 2p binding energy from the Fermi level, eV": {"r²SCAN": 72.15, "LAK": 72.19, "PBEsol": 72.46}, "standard_deviation_of_their_initial_state_shifts_in_PBEsol_eV": 0.05}], "atoms_with_a_hole": [{"atom": "Al93", "place": "in the electrode's outer plane at interface 1", "bonds_angstrom": {"Ti95": 2.645, "Ti86": 2.756, "Ti75": 2.766, "Ti67": 2.783, "Ti92": 2.793, "Ti57": 2.833, "Ti81": 2.887, "Ti78": 2.915}, "bader_charge": -1.15, "Al 2p shift, eV": {"r²SCAN": -0.4, "LAK": -0.45, "PBEsol": -0.33}, "parts_of_PBEsol's_shift_eV": {"initial_state": -0.18, "final_state": -0.15}, "Al 2p binding energy from the Fermi level, eV": {"r²SCAN": 71.75, "LAK": 71.74, "PBEsol": 72.13}}, {"atom": "Al87", "place": "in the electrode's outer plane at interface 1", "bonds_angstrom": {"Ti59": 2.727, "Ti68": 2.735, "Hf142": 2.763, "Ti69": 2.827, "Ti81": 2.848, "Ti67": 2.859, "Ti88": 2.885, "Ti82": 2.888, "Hf170": 3.017}, "bader_charge": -1.34, "Al 2p shift, eV": {"r²SCAN": -0.52, "LAK": -0.55, "PBEsol": -0.47}, "parts_of_PBEsol's_shift_eV": {"initial_state": -0.42, "final_state": -0.05}, "Al 2p binding energy from the Fermi level, eV": {"r²SCAN": 71.63, "LAK": 71.64, "PBEsol": 71.99}}, {"atom": "Al96", "place": "in the electrode's outer plane at interface 1", "bonds_angstrom": {"O181": 1.832, "Ti74": 2.712, "Ti79": 2.713, "Ti60": 2.777, "Ti59": 2.787, "Ti92": 3.042, "Ti90": 3.164}, "bader_charge": -0.33, "Al 2p shift, eV": {"r²SCAN": 0.51, "LAK": 0.49, "PBEsol": 0.47}, "parts_of_PBEsol's_shift_eV": {"initial_state": 0.37, "final_state": 0.1}, "Al 2p binding energy from the Fermi level, eV": {"r²SCAN": 72.67, "LAK": 72.68, "PBEsol": 72.93}}, {"atom": "Al7", "place": "in the electrode's outer plane at interface 2", "bonds_angstrom": {"O255": 1.847, "Ti27": 2.853, "Ti19": 2.853, "Ti28": 2.893, "Ti15": 3.006, "Ti29": 3.099, "Ti2": 3.103, "Ti1": 3.221}, "bader_charge": -0.1, "Al 2p shift, eV": {"r²SCAN": 0.73, "LAK": 0.71, "PBEsol": 0.69}, "parts_of_PBEsol's_shift_eV": {"initial_state": 0.61, "final_state": 0.08}, "Al 2p binding energy from the Fermi level, eV": {"r²SCAN": 72.88, "LAK": 72.89, "PBEsol": 73.15}}, {"atom": "Al5", "place": "in the electrode's outer plane at interface 2", "bonds_angstrom": {"Ti28": 2.754, "Ti25": 2.827, "Ti23": 2.864, "Ti37": 2.88, "Ti6": 2.925, "Ti4": 3.006, "Hf246": 3.014, "Ti1": 3.098, "Ti8": 3.114, "Hf273": 3.219}, "bader_charge": -1.27, "Al 2p shift, eV": {"r²SCAN": -0.25, "LAK": -0.28, "PBEsol": -0.18}, "parts_of_PBEsol's_shift_eV": {"initial_state": -0.06, "final_state": -0.12}, "Al 2p binding energy from the Fermi level, eV": {"r²SCAN": 71.9, "LAK": 71.91, "PBEsol": 72.28}}, {"atom": "Al3", "place": "in the electrode's outer plane at interface 2", "bonds_angstrom": {"O233": 1.821, "O180": 1.837, "Ti22": 2.775, "Ti20": 2.809, "Ti23": 2.814, "Ti4": 2.87}, "bader_charge": 0.53, "Al 2p shift, eV": {"r²SCAN": 0.71, "LAK": 0.66, "PBEsol": 0.61}, "parts_of_PBEsol's_shift_eV": {"initial_state": 0.33, "final_state": 0.28}, "Al 2p binding energy from the Fermi level, eV": {"r²SCAN": 72.86, "LAK": 72.85, "PBEsol": 73.06}}, {"atom": "Al13", "place": "in the electrode's outer plane at interface 2", "bonds_angstrom": {"O266": 2.014, "Ti15": 2.742, "Ti27": 2.765, "Ti35": 2.892, "Ti6": 2.899, "Ti38": 2.907, "Ti12": 2.969, "Ti1": 2.986, "Ti17": 3.121}, "bader_charge": -0.55, "Al 2p shift, eV": {"r²SCAN": 0.39, "LAK": 0.37, "PBEsol": 0.37}, "parts_of_PBEsol's_shift_eV": {"initial_state": 0.35, "final_state": 0.02}, "Al 2p binding energy from the Fermi level, eV": {"r²SCAN": 72.55, "LAK": 72.56, "PBEsol": 72.82}}, {"atom": "Al9", "place": "in the electrode's outer plane at interface 2", "bonds_angstrom": {"Ti10": 2.652, "Ti22": 2.785, "Ti29": 2.8, "Ti31": 2.836, "Ti32": 2.854, "Ti4": 2.854, "Ti8": 2.859, "Ti2": 2.924, "Hf186": 3.128}, "bader_charge": -1.17, "Al 2p shift, eV": {"r²SCAN": -0.37, "LAK": -0.41, "PBEsol": -0.31}, "parts_of_PBEsol's_shift_eV": {"initial_state": -0.18, "final_state": -0.13}, "Al 2p binding energy from the Fermi level, eV": {"r²SCAN": 71.78, "LAK": 71.78, "PBEsol": 72.14}}, {"atom": "Al47", "place": "4.1 Å into the electrode from the electrode's outer plane at interface 2", "bonds_angstrom": {"Ti55": 2.842, "Ti48": 2.86, "Ti69": 2.877, "Ti41": 2.888, "Ti42": 2.888, "Ti67": 2.898, "Ti29": 2.909, "Ti27": 2.937, "Ti19": 3.04, "Ti28": 3.077, "Ti68": 3.107, "Ti59": 3.144}, "bader_charge": -1.36, "Al 2p shift, eV": {"r²SCAN": 0.0, "LAK": 0.0, "PBEsol": 0.0}, "parts_of_PBEsol's_shift_eV": {"initial_state": 0.0, "final_state": 0.0}, "Al 2p binding energy from the Fermi level, eV": {"r²SCAN": 72.15, "LAK": 72.19, "PBEsol": 72.45}}], "agreement_of_the_functionals_on_those_shifts": {"margin": 0.1, "all methods": {"on_each_atom's_sign": {"agree": 8, "disagree": 0, "too_close_to_tell": 1}, "on_each_pair's_order": {"agree": 32, "disagree": 0, "too_close_to_tell": 4}}, "LAK against r²SCAN": {"on_each_atom's_sign": {"agree": 8, "disagree": 0, "too_close_to_tell": 1}, "on_each_pair's_order": {"agree": 33, "disagree": 0, "too_close_to_tell": 3}, "mean_difference": -0.0289, "mean_absolute_difference_as_percent_of_the_mean_size": 6.7, "mean_absolute_difference_in_changes_between_atoms_as_percent_of_their_mean_size": 3.2}, "PBEsol against r²SCAN": {"on_each_atom's_sign": {"agree": 8, "disagree": 0, "too_close_to_tell": 1}, "on_each_pair's_order": {"agree": 33, "disagree": 0, "too_close_to_tell": 3}, "mean_difference": 0.00556, "mean_absolute_difference_as_percent_of_the_mean_size": 11.6, "mean_absolute_difference_in_changes_between_atoms_as_percent_of_their_mean_size": 11.9}}, "PBEsol's initial-state shifts of all the Al atoms, with no hole": [{"layer": "electrode", "bonded_to": "seven Ti and two Hf", "atoms": 1, "mean_eV": -0.42}, {"layer": "electrode", "bonded_to": "eight Ti and two Hf", "atoms": 2, "mean_eV": 0.0, "range_eV": [-0.06, 0.06]}, {"layer": "electrode", "bonded_to": "eight Ti and one Hf", "atoms": 4, "mean_eV": -0.27, "range_eV": [-0.41, -0.12]}, {"layer": "electrode", "bonded_to": "four Ti and two O", "atoms": 1, "mean_eV": 0.33}, {"layer": "electrode", "bonded_to": "six Ti and one O", "atoms": 1, "mean_eV": 0.37}, {"layer": "electrode", "bonded_to": "seven Ti and one O", "atoms": 3, "mean_eV": 0.49, "range_eV": [0.36, 0.61]}, {"layer": "electrode", "bonded_to": "eight Ti and one O", "atoms": 3, "mean_eV": 0.48, "range_eV": [0.35, 0.59]}, {"layer": "electrode", "bonded_to": "eight Ti", "atoms": 1, "mean_eV": -0.18}, {"layer": "electrode", "bonded_to": "twelve Ti", "atoms": 8, "mean_eV": 0.0, "range_eV": [-0.06, 0.07]}], "median minutes for one hole on 32 CPUs, with each functional starting from the last one's orbitals": {"PBEsol": 20.8, "r²SCAN": 10.9, "LAK": 13.1}, "run_times": ["single points of the ground state in VASP, in PBEsol, then r²SCAN, then LAK (285 atoms): 4,732 s on 32 vCPUs (AMD EPYC).", "single points with a core hole in VASP, in PBEsol, then r²SCAN, then LAK, 9 runs (285 atoms): 1,617 to 4,065 s each on 32 vCPUs (AMD EPYC, Intel Xeon)."]}